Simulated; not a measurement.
{"formula": "VSe5", "space_group": "Cmcm", "property": "lattice thermal conductivity", "of": {"temperature_K": 600}, "method": {"name": "the phonons' Boltzmann equation with three-phonon, four-phonon and isotope scattering but none by electrons or spins, and wave-like tunnelling between branches, on forces from r²SCAN+rVV10", "program": "The DFT code, phono3py 4.13 and FourPhonon 1.3, with our own scripts for the force constants", "known_error": "In our test of r²SCAN+rVV10 near 300 K on 14 crystals of layers or chains, and none of molecules, it was typically a factor of 1.4 from the measured value, and mostly too high. None of those was a metal or a magnet, or held hydrogen."}, "notes": ["The conductivity is a mean over directions, for the perfect lattice as it is at 0 K, whether or not that survives to this temperature.", "The force constants were fitted to the forces in 30 randomly displaced supercells, without the long-range forces of Born charges, which need a gap.", "Across weak bonds the value is the least sure: in three layered crystals, other random supercells moved it by 11 to 24%, and the ratio of the best direction to the worst by up to 37%.", "The strongest bonds set the cubic forces' share, which says little of a loosely held atom.", "The carriers' medians are weighted by the heat that each mode carries, and that of the free path needn't be the product of the other two. These medians follow whichever modes still carry the heat, so more scattering can raise them.", "The carriers' speed along a direction is only its part that way, and the figures that name no direction are of the mean.", "Branches are counted from the lowest at each wavevector.", "The phonons' mesh has 750 wavevectors, and a listed mode's share of the heat is that of all its equivalent wavevectors together. The modes nearest Γ also stand for the longer waves that the mesh misses, so their shares, and those of the lowest frequencies, depend on the mesh.", "Tunnelling between branches is in the conductivity, and is left out of the shares of the heat and of the medians.", "The grains' walls are taken to scatter every phonon. The values by axis within one grain have the bulk crystal's tunnelling.", "An element's sites are numbered in the order in which the structure lists them.", "The heat capacity and the diffusivity too are the vibrations' alone.", "The supercells' electrons are smeared by 0.2 eV, which weakens any anomaly that comes from the Fermi surface.", "Wavevectors q are in the reciprocal axes of the conventional cell. After ≡ comes the shortest equivalent one.", "The remaining notes are on the crystal's structure and ground state.", "r²SCAN+rVV10 can give a metal moments that are too large, or that the real one lacks, and can choose the wrong order."], "caution": "Some of these results are doubtful; see the notes after them.", "structure": {"cell": {"a": 3.553, "b": 13.451, "c": 11.98}, "sites": [["V", "4c", 0, 0.1847, 0.25], ["Se", "4c", 0, 0.8238, 0.25], ["Se", "8f", 0, 0.2842, 0.0661], ["Se", "8f", 0, 0.4289, 0.6546]], "relaxed_in": "r²SCAN+rVV10", "starting_structure": "a calculated one from the Alexandria database"}, "values": {"conductivity_W_per_m_K": 2.2, "conductivity_by_axis_W_per_m_K": {"a": 4.1, "b": 0.55, "c": 1.9}, "isotopically_pure_conductivity_W_per_m_K": 2.2, "conductivity_in_100_nm_grains_W_per_m_K": 1.9, "conductivity_by_axis_within_one_100_nm_grain_W_per_m_K": {"a": 3.6, "b": 0.36, "c": 1.7}, "frequency_below_which_heat_is_carried_in_100_nm_grains_cm-1": {"50%": 58, "90%": 122}, "percent_of_heat_by_the_lowest_three_branches_in_100_nm_grains": 42, "lattice_thermal_diffusivity_mm2_per_s": 1.3, "isochoric_heat_capacity_MJ_per_m3_K": 1.71, "heat_carriers": {"median_free_path_nm": 11, "median_speed_km_per_s": 1.9, "median_lifetime_ps": 5.1, "percent_of_heat_capacity_that_carries_half_the_heat": 3.7}, "heat_carriers_along_the_best_direction": {"median_speed_km_per_s": 1.8, "median_lifetime_ps": 4.6, "percent_of_heat_capacity_that_carries_half_the_heat": 3.4}, "heat_carriers_along_the_worst_direction": {"median_speed_km_per_s": 1.5, "median_lifetime_ps": 19, "percent_of_heat_capacity_that_carries_half_the_heat": 0.09}, "frequency_below_which_heat_is_carried_cm-1": {"50%": 53, "90%": 117}, "percent_of_heat_by_frequency_cm-1": {"0 to 20": 12, "20 to 40": 26, "40 to 60": 19, "60 to 80": 13, "80 to 100": 13, "100 to 120": 9, "120 to 140": 4, "140 to 160": 2, "over 160": 4}, "percent_of_heat_by_branch": {"1": 18, "2": 16, "3": 13, "4": 11, "5": 7, "6": 5, "7 to 36": 30}, "modes_that_carry_the_most_heat": [{"branch": 3, "at": "q = (1/15, 1/5, 0)", "equivalent_wavevectors": 4, "frequency_cm-1": 30, "speed_km_per_s": 4.2, "lifetime_ps": 17, "percent_of_heat": 1.9}, {"branch": 3, "at": "q = (1/15, 0, 0)", "equivalent_wavevectors": 2, "frequency_cm-1": 29, "speed_km_per_s": 4.4, "lifetime_ps": 15, "percent_of_heat": 1.2}, {"branch": 3, "at": "q = (0, 1/5, 0)", "equivalent_wavevectors": 2, "frequency_cm-1": 13, "speed_km_per_s": 2.5, "lifetime_ps": 61, "percent_of_heat": 1.1}, {"branch": 4, "at": "q = (1/15, 1/5, 1/5)", "equivalent_wavevectors": 8, "frequency_cm-1": 38, "speed_km_per_s": 3.6, "lifetime_ps": 7.1, "percent_of_heat": 1.1}, {"branch": 1, "at": "q = (0, 1/5, 1/5)", "equivalent_wavevectors": 4, "frequency_cm-1": 12, "speed_km_per_s": 2.3, "lifetime_ps": 33, "percent_of_heat": 1.0}, {"branch": 3, "at": "q = (1/15, 2/5, 0)", "equivalent_wavevectors": 4, "frequency_cm-1": 32, "speed_km_per_s": 3.7, "lifetime_ps": 15, "percent_of_heat": 1.0}, {"branch": 2, "at": "q = (0, 1/5, 0)", "equivalent_wavevectors": 2, "frequency_cm-1": 7, "speed_km_per_s": 1.3, "lifetime_ps": 180, "percent_of_heat": 1.0}, {"branch": 2, "at": "q = (0, 1/5, 1/5)", "equivalent_wavevectors": 4, "frequency_cm-1": 15, "speed_km_per_s": 2.2, "lifetime_ps": 29, "percent_of_heat": 0.9}], "heat_capacity_weighted_anharmonic_linewidth_percent_of_frequency": 4.1, "cubic_forces_at_classical_thermal_displacements_percent_of_harmonic": 24, "four_phonon_percent_of_heat_carrying_phonons_scattering": 13, "tunnelling_percent_of_conductivity": 7}, "ground_state": {"method": "r²SCAN+rVV10", "program": "dft", "energy_above_hull_meV_per_atom": 15, "magnetic_order": "antiferromagnetic"}, "notes_on_the_results": {"notes": ["The forces are those of the antiferromagnetic state that was calculated, at 0 K. Its spins then have less symmetry than the crystal, so the fit averages the force constants over their domains, and misses the harmonic forces by 3.6%. Heat that the spins carry is left out, and so is their scattering of phonons. That scattering would lower the lattice's part, above all where the spins are disordered.", "In r²SCAN+rVV10 the crystal has no gap, or one of under 0.1 eV. Heat that electrons carry, which is most of a good metal's, is left out, and so is their scattering of phonons. In our test, InAs, InSb and black phosphorus, whose calculated gaps are under 0.1 eV, came within 13% of their measured conductivities. Cu, TiC and θ-TaN came within 15% of the lattice's part in published calculations that have that scattering, but W was 4 times as high. Al was about 2 to 3.5 times as high as published even without it. TiN, HfN, TaC and NbC, which were checked for their high values, were 4 to 9 times as high as published lattice parts.", "The conductivity would be 16% higher without four-phonon scattering, and 4% lower in the relaxation-time approximation.", "Our own correction for the longest sound waves, which phono3py's mesh samples poorly, gives 5% of the conductivity.", "Tunnelling isn't calculated again for the mean values without four-phonon scattering, with one isotope of each element and in grains, but is held at 0.16 W/(m K).", "By the fitted force constants, the lowest optical mode at Γ is 32 cm⁻¹, with 100% of its kinetic energy on Se (49% on Se2 and 36% on Se3); and the lowest mode of the waves that double the cell, at the zone-boundary point q = (1, 0, 0) ≡ (0, 1, 0), is 9 cm⁻¹, moving the atoms mostly along c, with 88% of its kinetic energy on Se (43% on Se3 and 33% on Se2) and 12% on V. Under 40 cm⁻¹ the fit can be off by tens of cm⁻¹, and can hide a weak instability.", "At 600 K its phonons are strongly damped. Heat then also shifts their frequencies, which is left out, and can change the value by a third or more.", "In its harmonic spectrum, by frozen waves, a mode at Γ or on the zone's boundary is too soft, beside the calculation's noise, to be sure of its frequency or that it's real.", "The remaining notes are on the crystal's structure and ground state.", "In its magnetic order, a distortion shifts atoms by up to 0.02 Å, which is averaged out in the structure that is given.", "The ground state's bands, in r²SCAN+rVV10, touch or overlap only slightly, and that functional can close a real gap."]}, "run_times": {"this_property": ["Drawing of randomly displaced supercells: 4 s on 4 vCPUs (AMD EPYC).", "r²SCAN+rVV10 single point, 24 runs (spin-polarised): from 2.8 min (192 atoms, 2×2×2 k-mesh) to 15 min (240 atoms, 2×2×2 k-mesh) on 32 vCPUs, summing to 3.0 h.", "r²SCAN+rVV10 single point, 10 runs (spin-polarised): from 3.4 min (144 atoms, 2×2×2 k-mesh) to 4.6 min (144 atoms, 8 k-points) on 16 vCPUs (AMD EPYC), summing to 40 min.", "phono3py and FourPhonon, phonon Boltzmann transport with three-phonon scattering and randomly sampled four-phonon processes, after a fit of force constants to given forces (12 atoms, 750 three-phonon q-points): 4.8 min on 16 vCPUs (AMD EPYC).", "Together these used 107 vCPU-hours."]}}